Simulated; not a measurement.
{"formula": "In7Sn3", "space_group": "C2/m", "property": "plasma frequency and Fermi velocity", "method": {"name": "r²SCAN", "program": "The DFT code and BoltzTraP2 26.3.1", "known_error": "In our tests on 28 metals, its plasma frequencies missed the measured ones by 13% in the median and were mostly too high, most of all in the magnets Fe and FeSn, at 1.7 and 2.6 times the measured."}, "notes": ["BoltzTraP2 interpolated the bands from 5212 irreducible k-points. The sums over the Fermi surface are at 300 K, without spin–orbit coupling. The plasma frequency is Drude's, unscreened. All electrons are taken to have one mean free path λ, which isn't calculated. Correlations that make electrons heavier are left out.", "The remaining notes are on the crystal's structure and ground state.", "r²SCAN puts grey tin, the reference for Sn, about 0.1 eV per atom too far below white tin, the metal (against the real difference in Mehl et al., arXiv:2010.07168). So a metal's formation energy can be about 0.1 eV too high for each Sn atom, as our fit to measured intermetallics also finds, with a wide scatter. That changes its energy above the hull only where elemental Sn is a competing phase."], "caution": "The crystal's structure or ground state is in some doubt; see the notes after the results.", "structure": {"cell": {"a": 18.284, "b": 4.365, "c": 7.18, "beta": 101.98}, "sites": [["In", "2a", 0, 0, 0], ["In", "4i", 0.1721, 0, 0.5249], ["In", "4i", 0.3675, 0, 0.7973], ["In", "4i", 0.4323, 0, 0.232], ["Sn", "2c", 0, 0, 0.5], ["Sn", "4i", 0.2636, 0, 0.1551]], "relaxed_in": "r²SCAN", "starting_structure": "a calculated one from the Alexandria database"}, "values": {"plasma_frequency_eV": 5.92, "rms_fermi_velocity_1e5_m_per_s": 9.24, "resistivity_times_mean_free_path_1e-16_ohm_m2": 13.9, "lowest_plasma_frequency_eV": 5.3, "highest_plasma_frequency_eV": 6.21, "resistivity_times_mean_free_path_along_best_axis_1e-16_ohm_m2": 12.6, "resistivity_times_mean_free_path_along_worst_axis_1e-16_ohm_m2": 16.1}, "ground_state": {"method": "r²SCAN", "program": "dft", "energy_above_hull_meV_per_atom": 74, "magnetic_order": "none"}, "notes_on_the_results": {"notes": ["The plasma frequency is 6.21 eV at 5° from the normal to the ab plane, 6.19 along b and 5.30 at 5° from a, with a root mean square of 5.92. On their own k-mesh, these sums have 0.44 states per eV and atom at the Fermi level.", "The resistivity times λ is 12.6 × 10⁻¹⁶ Ω m² at 5° from the normal to the ab plane, 13.5 along b and 16.1 at 5° from a, with a harmonic mean of 13.9.", "The remaining notes are on the crystal's structure and ground state.", "The crystal's relaxation moved far from the starting structure."]}, "run_times": {"this_property": ["r²SCAN single point with band energies, 11 runs (10 atoms, 200 k-points): from 13 s (bands at 88 k-points) to 59 s (bands at 1,737 k-points) on 16 vCPUs (AMD EPYC), summing to 6.0 min.", "BoltzTraP2, band interpolation and Boltzmann transport, 4 runs (10 atoms): from 6 s (7 bands, 88 irreducible k-points) to 14 s (8 bands, 1,675 irreducible k-points) on 4 vCPUs (AMD EPYC), summing to 34 s.", "BoltzTraP2, band interpolation and Boltzmann transport (10 atoms, 8 bands, 5,212 irreducible k-points): 73 s on 32 vCPUs (AMD EPYC).", "Together these used 2.3 vCPU-hours."]}}